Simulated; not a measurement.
{"formula": "Y4GeSe2", "space_group": "Cmcm", "property": "Bader charges", "method": {"name": "r²SCAN+rVV10, with Bader's analysis of the density", "program": "our DFT code", "known_error": "In our tests on over 100 crystals, our DFT code's and VASP's mean charges of an element differed by 0.01 e in the median, and by about 0.3 e at most, in perchlorates, where our DFT code's match a calculation with all the electrons."}, "notes": ["Sites are numbered by element in the order of the structure's list, and are given only where an element's atoms differ by 0.05 e or more.", "A Bader charge is not an oxidation state: in a salt it's usually smaller, and in an alloy it also counts how the atoms share the space.", "Our own script averages the atoms' charges, and gives any maximum of the density on a bond between two like atoms of a non-metal or metalloid to those atoms.", "Electrons between the atoms, as in an electride, count as an atom's unless the density has a maximum there."], "caution": "The crystal's structure or ground state is in some doubt; see the notes after the results.", "values": {"mean_charges_e": {"Y": 1.47, "Ge": -2.36, "Se": -1.76}, "charges_of_unlike_sites_e": {"Y1": 1.57, "Y2": 1.51, "Y3": 1.4}, "mean_basin_volumes_Å3": {"Y": 19.0, "Ge": 39.0, "Se": 31.5}}, "structure": {"cell": {"a": 4.035, "b": 13.075, "c": 13.486}, "sites": [["Y", "4a", 0, 0, 0], ["Y", "4c", 0, 0.4516, 0.25], ["Y", "8f", 0, 0.2798, 0.6263], ["Ge", "4c", 0, 0.1068, 0.25], ["Se", "8f", 0, 0.3617, 0.0639]], "relaxed_in": "r²SCAN+rVV10", "starting_structure": "a calculated one from the Alexandria database"}, "ground_state": {"method": "r²SCAN+rVV10", "program": "our DFT code", "energy_above_hull_meV_per_atom": 90, "magnetic_order": "antiferromagnetic"}, "notes_on_the_results": {"notes": ["The remaining notes are on the crystal's structure and ground state.", "Only some starts reach its moments, and DFT often gives such a metal moments that the real one lacks, so this one's may not be real."]}, "run_times": {"this_property": ["Our DFT code, r²SCAN+rVV10 single point with Bader charges (28 atoms, 120 k-points, spin-polarised): 1.9 min on 16 vCPUs (AMD EPYC)."]}}